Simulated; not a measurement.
{"what": "Modifying a surface, as before an etch: added O, on Ge(111), with one Cl on each top Ge atom", "coverage": "9 O atoms in the cell, which is 7.2 per nm², or 1 for each (1×1) cell of the unreconstructed face", "series": "The coverage changes, through 1, 2, 3, 9, 18 and 27 in the cell.", "method": "Plane-wave PAW DFT in our DFT code, with a smooth cutoff centred on 570 eV, a Γ-centred 3×3 mesh, a dipole correction, and Gaussian smearing of 0.02 eV, extrapolated to zero. Slabs and gases were relaxed in r²SCAN+rVV10. RPBE, rev-vdW-DF2 and HSE06 are single points on the r²SCAN+rVV10 structures and lattice, and of those only rev-vdW-DF2 has dispersion. The cell keeps the untreated lattice, so a modified layer can be strained. Energies have no zero-point, thermal or spin–orbit terms, and none is a barrier. Each slab's energy had a search for lower electronic states, spin-polarised ones included (a lighter one in HSE06). Each gas is the lowest of a few shapes, in each functional's own lowest spin, which needn't be the measured ground state.", "starting_surface": "Cl₉Ge₅₄H₉, over 124.7 Å². The slab was cut from the bulk crystal, with 3 bilayers and an H-capped back. The lowest bilayer and its H are held.", "search": "Basin hopping with short anneals, on the learned potentials PET-MAD-XS and PET-MAD-S (1.6), which have no spin, tried 11,992 structures, with the added atoms on the surface, in its bonds and beneath it. From the lowest, 200 more were tried on another learned potential. The lowest structures at a neighbouring coverage (after a further search) were also tried here, first on a learned potential. The surface's own atoms could move, but none was added or lost. A structure didn't count if a molecule had come off, if two like added atoms had bonded, if one lay among the held atoms, or if it stood over 6 Å above the starting top. DFT calculated 22 of them and relaxed 5, with PET-MAD-S choosing the optimiser's steps. The lowest in this cell needn't be the real surface's form, nor one that it can reach.", "known_errors": "This kind's check against measurements passed for structures, and missed for energies and levels. In r²SCAN+rVV10, 25 bond lengths of adatoms on metals, Si and Ge were off by a mean 1.3% (0.03 Å), and the commonest site was right in all 30 layers, though for I on Ni(100) the lowest structure was a rebuilt one, and not the measured overlayer. It overbound H, O, Cl and I on metals by a mean 12% of the bond to the free atom (0.41 eV in 14 cases, against a mark of 8%), and by 28% in the four with a halogen. On those 14, rev-vdW-DF2 erred by 12% and RPBE by 5%. They take the lowest calculated coverage, which can be below the measured one. In r²SCAN+rVV10, eight changes of a work function, ionisation energy or electron affinity were off by a mean 38% (0.51 eV, against a mark of 25%), and 11 of 12 measured signs were right. The largest error was 87% (2.6 eV), for O on diamond, where the search found a rebuilt layer that the real surface needn't have. No binding energy was checked on a semiconductor. Against nine measured enthalpies of reactions among main-group gases, the bare electronic energies were off by a mean 2% (0.16 eV) in r²SCAN+rVV10, 8% in RPBE, 5% in rev-vdW-DF2 and 2% in HSE06. Against four of tungsten's fluorides, which also lack spin–orbit coupling, r²SCAN+rVV10 overbound by a mean 7% (0.9 eV). Removal energies haven't been checked against measurements, and aren't etch rates. They can jump by several eV between coverages, with how well the hole heals. Of about 1,600 whose remaining atoms another calculation also reached, a fifth were over 10% lower with the rest in its lowest known form. RPBE's removal energies can be far below the others'. In one test each on Si, TiN and HfO₂, relaxing the slabs in RPBE at its own volume raised them by 1, 5 and 19% (up to 0.65 eV), which closed under a fifth of that difference. A second search, twice as hard and from another seed, ended over 0.05 eV a cell above or below the first in 3 of 78 plain overlayers, and in 33 of 76 rebuilt layers. Those 33 differed by a median 3% of the mean reaction energy (0.04 eV), and four by over 10%. On the same structures and one k-point, VASP differed from our DFT code by a mean 0.7% in both 173 reaction energies (0.01 eV) and 100 removal energies (0.03 eV). Lower structures can still have been missed. A rebuilt layer's shift of levels depends on the structure that its search ended in, which all the methods share. In 76 such layers a second search moved it by a mean 22% (0.24 eV) in r²SCAN+rVV10, and by up to 2 eV, with a change of sign. It moved 78 plain overlayers' shifts by a mean 4%, and seven of those by 0.05 to 0.5 eV. ", "lowest_structure_in_r²SCAN+rVV10": "Back bonds broken in the cell: 9. Added atoms that lie beneath a neighbour: 6.", "reaction_energies_eV (negative is downhill)": [{"reaction": "1/2 O₂(g) → O(surface)", "mean_from_the_starting_surface": {"r²SCAN+rVV10": -2.27, "RPBE": -1.69, "rev-vdW-DF2": -2.13, "HSE06": -2.03}, "methods_on_its_sign": "they agree", "mean_from_3_to_9_in_the_cell": {"r²SCAN+rVV10": -2.41, "RPBE": -1.87, "rev-vdW-DF2": -2.28, "HSE06": -2.2}}, {"reaction": "O(g) → O(surface)", "mean_from_the_starting_surface": {"r²SCAN+rVV10": -5.1, "RPBE": -4.58, "rev-vdW-DF2": -5.21, "HSE06": -4.75}, "methods_on_its_sign": "they agree"}, {"reaction": "H₂O(g) → O(surface) + H₂(g)", "mean_from_the_starting_surface": {"r²SCAN+rVV10": 0.22, "RPBE": 0.68, "rev-vdW-DF2": 0.29, "HSE06": 0.58}, "methods_on_its_sign": "they agree"}], "taking_off_an_atom": {"about": "The energy to take one atom of the surface into the gas, alone or with ligands from within 5 Å. PET-MAD-S ranked up to 12 unlike atoms that have enough within that reach, mostly with only their own and the nearest others, and DFT relaxed what the easiest of those left behind. That had no further search, so each value is an upper bound on its reaction's energy in this cell. A lone atom was taken from a modified site. Bonds and moves are net changes, since a like atom can drop into the hole. Only these products were tried.", "from_this_surface": [{"leaves_as": "GeCl(g)", "its_unpaired_electrons_in_r²SCAN+rVV10": 1, "energy_eV": {"r²SCAN+rVV10": 4.76, "RPBE": 2.7, "rev-vdW-DF2": 3.75, "HSE06": 4.32}, "methods_on_the_sign": "they agree", "bonds_cut": {"Ge–Ge": 3}, "its_ligands": "It had 1 of its 1 ligand already.", "atoms_tried": 4, "largest_move_of_the_rest_Å": 0.73, "doubts": ["Some of these results are doubtful; see the notes after them."], "notes_on_the_results": {"doubts": ["It has little or no gap in r²SCAN+rVV10, and the mesh was chosen for a slab with one."]}}, {"leaves_as": "GeO(g)", "its_unpaired_electrons_in_r²SCAN+rVV10": 0, "energy_eV": {"r²SCAN+rVV10": 3.97, "RPBE": 2.5, "rev-vdW-DF2": 2.97, "HSE06": 3.82}, "methods_on_the_sign": "they agree", "bonds_cut": {"Ge–Ge": 3, "Ge–Cl": 1, "Ge–O": 2}, "net_bonds_gained_by_the_rest": {"Ge–Ge": 1, "Ge–Cl": 1}, "its_ligands": "It had none of its 1 ligand, and took 1 from other atoms.", "atoms_tried": 4, "largest_move_of_the_rest_Å": 1.82}], "from_the_starting_surface": [{"leaves_as": "GeCl(g)", "its_unpaired_electrons_in_r²SCAN+rVV10": 1, "energy_eV": {"r²SCAN+rVV10": 4.72, "RPBE": 2.79, "rev-vdW-DF2": 3.57, "HSE06": 4.5}, "methods_on_the_sign": "they agree", "bonds_cut": {"Ge–Ge": 3}, "its_ligands": "It had 1 of its 1 ligand already.", "atoms_tried": 1, "largest_move_of_the_rest_Å": 0.38, "doubts": ["Some of these results are doubtful; see the notes after them."], "notes_on_the_results": {"doubts": ["It has little or no gap in r²SCAN+rVV10, and the mesh was chosen for a slab with one."]}}]}, "the_modified_layer": {"about": "All in r²SCAN+rVV10, as means over each group. For the surface's own atoms, two numbers are the values before and after the modification. Bonds are judged by distance. A back bond joins two of the starting surface's atoms, other than H and terminal groups, and counts as broken once it's 25% longer or another atom has gone into it. ICOHP (more negative for a stronger covalent bond, and not a bond energy) and the bond order ICOBI come from our DFT code's own, still provisional projection, and compare only between bonds of the same elements. Bader's charges are left out where their basins are in doubt. Löwdin's depend on the projection, and show only trends.", "added_atoms": [{"atoms": "3 O, bonded to 2 Ge, with at least one of those over 0.6 Å above it", "height_over_those_Å": 0.04, "Bader_charge_e": -1.29, "Löwdin_charge_e": -0.75, "O–Ge": {"length_Å": 1.766, "ICOHP_eV": -7.48, "ICOBI": 0.77}}, {"atoms": "3 O, bonded to 3 Ge", "height_over_those_Å": 0.25, "Bader_charge_e": -1.28, "Löwdin_charge_e": -0.73, "O–Ge": {"length_Å": 1.95, "range_Å": [1.79, 2.18], "ICOHP_eV": -5.05, "ICOBI": 0.51}}, {"atoms": "3 O, bonded to 3 Ge, with at least one of those over 0.6 Å above it", "height_over_those_Å": 0.0, "Bader_charge_e": -1.29, "Löwdin_charge_e": -0.75, "O–Ge": {"length_Å": 1.964, "range_Å": [1.81, 2.21], "ICOHP_eV": -4.88, "ICOBI": 0.5}}], "lowest_and_highest_added_atom_over_the_starting_top_Å": [-3.84, -1.24], "mean_distance_to_the_nearest_like_added_atom_Å": {"O": 2.56}, "the_surface's_atoms": [{"atoms": "3 Ge, bonded to 1 O of the added atoms", "rise_Å": -0.16, "Bader_charge_e": [-0.01, 0.66], "change_of_Löwdin_charge_e": 0.49, "back_bonds_an_atom": {"before": 4.0, "kept": 3.0, "broken": 1.0}, "kept_back_bonds": {"to": "Ge", "length_Å": [2.45, 2.429], "ICOHP_eV": [-5.23, -5.37], "ICOBI": [0.887, 0.858]}}, {"atoms": "3 Ge, bonded to 3 O of the added atoms", "rise_Å": 1.03, "Bader_charge_e": [0.52, 1.76], "change_of_Löwdin_charge_e": 0.77, "back_bonds_an_atom": {"before": 3.0, "kept": 1.0, "broken": 2.0}, "kept_back_bonds": {"to": "Ge", "length_Å": [2.436, 2.464], "ICOHP_eV": [-5.28, -5.03], "ICOBI": [0.861, 0.78]}}, {"atoms": "3 Ge, bonded to 4 O of the added atoms", "rise_Å": 0.71, "Bader_charge_e": [-0.01, 1.84], "change_of_Löwdin_charge_e": 1.25, "back_bonds_an_atom": {"before": 4.0, "kept": 1.0, "broken": 3.0}, "kept_back_bonds": {"to": "Ge", "length_Å": [2.436, 2.376], "ICOHP_eV": [-5.28, -5.79], "ICOBI": [0.861, 0.801]}}], "broken_back_bonds_in_the_cell": 9}, "levels_eV": {"about": "The edges are the highest filled and lowest empty levels on the mesh, from the vacuum over the top face. The whole slab's are often states of its untreated back, so the upper half's take only levels with a third or more of their weight above about the starting slab's middle, and can jump by 1 eV or more as a level crosses that share. They are a thin slab's, which may be surface states, and aren't the bulk's ionisation energy or electron affinity.", "edges": {"r²SCAN+rVV10": {"before": {"whole_slab": [-6.13, -5.42], "upper_half": [-6.13, -5.42]}, "after": {"whole_slab": [-6.36, -5.48], "upper_half": [-6.56, -5.0]}}, "HSE06": {"before": {"whole_slab": [-6.38, -5.29], "upper_half": [-6.38, -5.29]}, "after": {"whole_slab": [-6.61, -5.34], "upper_half": [-6.82, -4.85]}}}, "rise_of_the_vacuum_level_over_the_held_atoms'_potential": {"r²SCAN+rVV10": 0.14, "RPBE": 0.13, "rev-vdW-DF2": 0.14, "HSE06": 0.14}}, "other_structures": {"others_that_r²SCAN+rVV10_relaxed_to_within_0.01_to_0.2_eV_a_cell": 2, "some_with_other_sites_or_bonds (which needn't be the next lowest)": [{"r²SCAN+rVV10_energy_above_this_one_eV_a_cell": 0.07, "added_atoms": "5 O bonded to 2 Ge, with at least one of those over 0.6 Å above it; 4 O bonded to 2 Ge. Broken bonds of the surface's own: 14. New ones: 5."}]}, "structure": {"about": "Relaxed in r²SCAN+rVV10, in Cartesian Å, and without its 27 deepest atoms.", "cell": [[12.0, 0.0, 0.0], [-6.0, 10.392, 0.0], [0.0, 0.0, 30.0]], "added": ["O 0.02 10.23 11.75", "O 4.02 10.23 11.75", "O -3.98 10.23 11.75", "O 8.02 1.15 11.14", "O 4.02 1.15 11.13", "O 0.02 1.15 11.13", "O 5.98 0.64 9.15", "O 9.98 0.64 9.15", "O 1.98 0.64 9.15"], "others": ["Cl 2.02 9.78 13.98", "Cl -1.98 9.78 13.98", "Cl 6.02 9.78 13.98", "Cl 6.03 3.89 13.18", "Cl -1.97 3.89 13.18", "Cl 2.03 3.89 13.18", "Cl -3.98 6.92 12.98", "Cl 4.02 6.92 12.98", "Cl 0.02 6.92 12.98", "Ge 1.86 9.90 11.87", "Ge -2.13 9.90 11.87", "Ge 5.86 9.90 11.87", "Ge 2.04 3.67 11.05", "Ge 6.04 3.67 11.05", "Ge -1.96 3.67 11.05", "Ge 4.01 6.91 10.82", "Ge 8.01 6.91 10.82", "Ge 0.01 6.91 10.82", "Ge 1.85 1.32 10.77", "Ge 5.85 1.32 10.77", "Ge 9.85 1.32 10.77", "Ge 6.01 8.10 10.19", "Ge 2.01 8.10 10.19", "Ge -1.99 8.10 10.19", "Ge 8.03 4.63 10.08", "Ge 4.03 4.63 10.08", "Ge 0.03 4.63 10.08", "Ge 2.00 8.19 7.71", "Ge 6.00 8.19 7.71", "Ge -2.00 8.19 7.71", "Ge 4.00 4.67 7.63", "Ge 8.00 4.67 7.63", "Ge 0.00 4.67 7.63", "Ge 5.99 1.15 7.45", "Ge 9.99 1.15 7.45", "Ge 1.99 1.15 7.45", "Ge 2.00 5.86 6.84", "Ge 6.00 5.86 6.84", "Ge -2.00 5.86 6.84", "Ge -0.01 2.38 6.80", "Ge 3.99 2.38 6.80", "Ge 7.99 2.38 6.80", "Ge 0.00 9.23 6.76", "Ge 4.00 9.23 6.76", "Ge -4.00 9.23 6.76"]}, "run_times": ["r²SCAN+rVV10 relaxation of the starting surface in our DFT code, with other functionals' single points (72 atoms): 1,646 s on 16 vCPUs (AMD EPYC 9755).", "r²SCAN+rVV10 relaxations of a gas in our DFT code, with other functionals' single points, 6 runs (1 to 3 atoms): 29 to 800 s each on 8 vCPUs (AMD EPYC).", "relaxations with the treatment undone, on the learned potential PET-MAD-S (1.6): 24 s on 16 vCPUs (Intel Xeon 6975P-C).", "r²SCAN+rVV10 relaxations of the surfaces that products leave behind, in our DFT code, with other functionals' single points (70 atoms): 3,353 s on 16 vCPUs (AMD EPYC).", "HSE06 single points in our DFT code, from r²SCAN+rVV10's states, 3 runs (70 to 79 atoms): 63 to 169 s each on one H100.", "basin hopping on the learned potentials PET-MAD-XS and PET-MAD-S (1.6), 3 runs (81 atoms): 932 to 1,737 s each on 16 vCPUs (AMD EPYC, Intel Xeon).", "random changes to structures, with no calculation: 5 s on 4 vCPUs (AMD EPYC).", "relaxations with a learned potential, and not DFT, 2 runs (81 atoms): 2 to 33 s each on one shared H100.", "r²SCAN+rVV10 relaxations of a coverage's candidates in our DFT code, with other functionals' single points, 2 runs (81 atoms): 2,451 to 4,971 s each on 16 vCPUs (AMD EPYC 9755, Intel Xeon 6975P-C).", "r²SCAN+rVV10 relaxations of the surfaces that products leave behind, in our DFT code, with other functionals' single points, 2 runs (79 atoms): 4,534 to 6,727 s each on 32 vCPUs (AMD EPYC 9755, Intel Xeon 6975P-C)."]}